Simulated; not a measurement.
{"formula": "Al2.5Rh1.5C3", "space_group": "R-3m", "property": "random alloy", "of": {"alloy": "(Al1-xRhx)4C3", "x": 0.375}, "method": {"name": "r²SCAN on a special quasirandom cell of 126 atoms, at 0 K and without the entropy of mixing", "program": "The DFT code, and icet 4.0 for the arrangement", "known_error": "We have no test on such alloys, and in our tests on six alloys of two metals, the mixing energy missed the measured or fitted one by 17 meV per atom on average, and by 48 in Cu–Au."}, "notes": ["Neither end member was found to have moments, and the cell was calculated without spin.", "The distances are means over each shared site's 3 or 4 nearest atoms in the structure that is given, and leave out any bond that the cell has formed since.", "Rh is spread evenly over 2 kinds of site, though real atoms may prefer one.", "The formation energy is relative to fcc Al, fcc Rh and graphite.", "Our list of phases has no other structure of this formula, so none was compared."], "caution": "Some of these results are doubtful; see the notes after them.", "structure": {"cell": {"a": 3.351, "c": 25.343}, "sites": [[{"Al": 0.625, "Rh": 0.375}, "6c", 0, 0, 0.1262], [{"Al": 0.625, "Rh": 0.375}, "6c", 0, 0, 0.2966], ["C", "3a", 0, 0, 0], ["C", "6c", 0, 0, 0.2182]], "relaxed_in": "r²SCAN", "starting_structure": "one between the relaxed Al4C3 and Rh4C3, both begun in the structure of Al4C3, which is a measured one from the Crystallography Open Database"}, "values": {"mixing_energy_meV_per_atom": 209.9, "interaction_parameter_eV_per_shared_site": 1.567, "formation_energy_eV_per_atom": 0.241, "density_g_per_cm3": 5.21, "volume_Å3_per_atom": 11.73, "volume_above_vegards_law_percent": 0.5, "mean_lengths_of_the_given_structures_bonds_Å": {"Al–C": 2.04, "Rh–C": 2.15}}, "ground_state": {"method": "r²SCAN", "program": "dft", "energy_above_hull_meV_per_atom": 796}, "notes_on_the_results": {"notes": ["The cell didn't keep the structure that is given, since its atoms moved up to 0.9 Å from their sites, so its values are those of a distorted form.", "The cell has no gap in r²SCAN, so HSE06 wasn't run.", "Rh4C3 keeps this space group, but differs much from Al4C3 in its atoms' places or its cell's shape, and the mixing energy and Vegard's law are taken from that form.", "By a learned potential, Rh4C3 would distort in this structure and gain 7 meV per atom. Its energy and volume leave that out, while the alloy's cell was free to distort, so the mixing energy may be too low, and the departure from Vegard's law may be the distortion's.", "Among measured and predicted phases the hull is of RhAl (Pm-3m), C and Al4C3 (R-3m), and lies 586 meV per atom below those end members.", "The mixing energy takes the end members on the cell's own k-points, and would be 209.8 meV per atom with them on their usual meshes. In our tests on small cells of metals, the k-points left errors of up to 4 meV per atom in the mixing energy.", "The structure is the supercell's average, in Al4C3's symmetry, and the atoms lie up to 0.92 Å from its sites. A learned potential took the relaxation's first steps, and DFT finished it."]}, "run_times": {"this_property": ["r²SCAN single point, 14 runs: from 2 s (7 atoms, 432 k-points, light settings) to 80 s (14 atoms, 256 k-points, spin-polarised, light settings) on 4 vCPUs, summing to 3.8 min.", "r²SCAN single point, 5 runs: from 9 s (14 atoms, 216 k-points, spin-polarised, light settings) to 34 min (126 atoms, 80 k-points) on 16 vCPUs (AMD EPYC), summing to 35 min.", "r²SCAN relaxation, 4 runs (7 atoms): from 7 s (121 k-points, 6 steps) to 23 s (147 k-points, 11 steps) on 4 vCPUs, summing to 63 s.", "r²SCAN relaxation (126 atoms, 2×2×2 k-mesh, 5 steps): 10 min on 16 vCPUs (AMD EPYC).", "r²SCAN single point with band energies, 4 runs (7 atoms): from 3 s (121 k-points, bands at 95 k-points) to 12 s (675 k-points, bands at 276 k-points) on 4 vCPUs (AMD EPYC), summing to 21 s.", "The learned potential PET-MAD, first guess at the structure, which DFT may not use (7 atoms): 17 s on 4 vCPUs (AMD EPYC).", "The learned potential PET-MAD, relaxations of the shaken end members, with the choice of their supercell (126 atoms): 89 s on 4 vCPUs (Intel Xeon).", "HSE06 single point with band energies, 3 runs (7 atoms, bands at 11 k-points): from 38 s (18 k-points) to 17 min (196 k-points) on 16 vCPUs, summing to 19 min.", "icet and the learned potential PET-MAD, search for a special quasirandom structure, and its relaxation to start DFT from (126 atoms): 93 s on 4 vCPUs (Intel Xeon).", "r²SCAN relaxation, unconverged (126 atoms, 2×2×2 k-mesh, 15 steps): 33 min on 16 vCPUs (AMD EPYC).", "r²SCAN+SOC single point with band energies (7 atoms, 18 k-points, bands at 11 k-points): 14 s on 4 vCPUs (AMD EPYC).", "Together these used 26 vCPU-hours.", "Its runs, timed or not, include those on its pure end members."]}}